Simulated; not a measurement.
{"formula": "Y2MnInC", "space_group": "P4/mmm", "property": "magnetic ordering temperature, exchange couplings and magnons", "method": {"name": "r²SCAN linear response, with a classical Monte Carlo", "program": "The DFT code and UppASD 6.0.2"}, "notes": ["The spins are turned slightly, with all the electrons free to relax, and the energy is mapped on E = −Σ J e·e over pairs of unit vectors, so a positive J favours parallel spins.", "The Curie–Weiss temperature is much rougher than an ordering temperature, and can have the wrong sign where couplings compete.", "A coupling's neighbours are the number of such pairs that an atom of its first site has, on average.", "The remaining notes are on the crystal's structure and ground state.", "r²SCAN can give a metal moments that are too large, or that the real one lacks, and can choose the wrong order."], "caution": "Some of these results are doubtful; see the notes after them.", "structure": {"cell": {"a": 5, "c": 4.038}, "sites": [["Y", "2e", 0, 0.5, 0.5], ["Mn", "1a", 0, 0, 0], ["In", "1c", 0.5, 0.5, 0], ["C", "1b", 0, 0, 0.5]], "relaxed_in": "r²SCAN", "starting_structure": "a calculated one from the Alexandria database"}, "values": {"neel_temperature_K": 611, "mean_field_temperature_K": 1120, "curie_weiss_temperature_K": -769, "model_keeps_the_order": true, "magnon_bandwidth_meV": 226, "fastest_magnon_speed_km_per_s": 89, "mean_spins_with_what_they_induce_μB": {"Mn": 3.45}, "chief_couplings": [{"pair": "Mn–Mn", "distance_Å": 4.04, "neighbours": 2, "spins": "opposed", "J_meV": -83.8}, {"pair": "Mn–Mn", "distance_Å": 5.0, "neighbours": 4, "spins": "parallel", "J_meV": 24.4}, {"pair": "Mn–Mn", "distance_Å": 6.43, "neighbours": 8, "spins": "opposed", "J_meV": -7.2}, {"pair": "Mn–Mn", "distance_Å": 7.07, "neighbours": 4, "spins": "parallel", "J_meV": -6.1}, {"pair": "Mn–Mn", "distance_Å": 8.14, "neighbours": 8, "spins": "opposed", "J_meV": -3.5}, {"pair": "Mn–Mn", "distance_Å": 11.18, "neighbours": 8, "spins": "parallel", "J_meV": -4.2}]}, "ground_state": {"method": "r²SCAN", "program": "dft", "energy_above_hull_meV_per_atom": 0, "magnetic_order": "antiferromagnetic"}, "notes_on_the_results": {"notes": ["In this calculation it is a metal.", "All of one atom's couplings add up to: Mn +289 meV. In such a sum each counts as positive where it favours this order. The model fades them out between 12 and 24 Å, and each sum is of the faded ones, though the chief couplings are given whole. In the model, parallel spins lie 244 meV per spin above this order, with the structure held.", "In the model this order is stable against every small turn, so no spiral, canting or other order lies lower.", "The magnons are from linear spin-wave theory without anisotropy. The long waves' speed in the slowest direction couldn't be settled. The higher magnons would be broadened by the electrons' spin flips.", "The response is on a k-mesh of 432 points, with a smearing of 0.1 eV.", "A metal's distant couplings converge slowly. In our test on 142 metals of up to 16 atoms, by the force theorem, a k-mesh 1.5 times as fine, with the couplings faded out by 36 Å, changed the mean-field temperature by a median 1%. It changed those stiffnesses and magnon speeds that we would give as values by a median 3%, and one in ten by over 14%, and it reversed the order's stability against small turns in 9 of the metals."]}, "run_times": {"this_property": ["r²SCAN single point (10 atoms, 72 k-points, spin-polarised, light settings): 11 s on 4 vCPUs (Intel Xeon).", "r²SCAN single point with exchange couplings (10 atoms, 432 k-points, spin-polarised): 6.9 min on 4 vCPUs (Intel Xeon).", "UppASD, classical Heisenberg Monte Carlo temperature scan with the model's ground state and spin waves (2 spins and 574 couplings per cell, supercells of some thousands of spins): 4.8 min on 2 vCPUs (AMD EPYC).", "Together these used 38 vCPU-minutes."]}}